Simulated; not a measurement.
{"formula": "RbNa2TmF6", "space_group": "R3", "property": "point defect", "of": {"defect": "Zr on Tm's site"}, "method": {"name": "r²SCAN supercell at one k-point, searched from several starting structures in PBEsol, corrected for its size, and set against HSE06's band edges", "program": "VASP 6.6.1, with our DFT code for the band edges and the permittivity, and pydefect 0.10.1 for the correction"}, "notes": ["Charges from +1 to −3 were calculated, in a supercell of 60 atoms whose images lie 10.5 Å apart. There, at one mean-value k-point, away from Γ, VASP relaxed 19 defect structures with PBEsol, and then, with r²SCAN, the best at each charge that the defect held. A relaxation stops, often at its first step in the second functional, once it is predicted to gain under 4 meV more in the first or 8 meV in the second, and that gain is counted. One that runs out of steps may have up to 50 meV left. The size correction (after Kumagai and Oba) uses a static permittivity of 4.9 to 5.9 by axis.", "Each charge's spin was chosen at a k-point that splits degenerate levels, and in PBEsol unless another came close there, so a higher one may be the true one. Only the nearest neighbours are listed, so longer bonds may be left out.", "The remaining notes are on the crystal's structure and ground state.", "Tm is calculated as trivalent, with its 4f electrons held in the core, so their moment and levels are left out. Its PAW file is pslibrary's, regenerated with an added f projector that was set by agreement with VASP.", "Tm's empty 4f level may really lie below the conduction band, and narrow the gap.", "The gap in r²SCAN is usually too narrow, unless a real 4f level lies inside it."], "caution": "Some of these results are doubtful; see the notes after them.", "structure": {"cell": {"a": 5.939, "c": 15.835}, "sites": [["Rb", "3a", 0, 0, 0], ["Na", "3a", 0, 0, 0.2176], ["Na", "3a", 0, 0, 0.7309], ["Tm", "3a", 0, 0, 0.5267], ["F", "9b", 0.0112, 0.3436, 0.1335], ["F", "9b", 0.1182, 0.7482, 0.2845]], "relaxed_in": "r²SCAN", "starting_structure": "a calculated one from the Alexandria database"}, "values": {"stable_charges": null, "transition_levels": null, "formation_energy_with_fermi_level_at_valence_band_top_eV": null, "formation_energy_with_fermi_level_in_mid_gap_eV": null}, "ground_state": {"method": "r²SCAN", "program": "our DFT code", "energy_above_hull_meV_per_atom": 58, "magnetic_order_without_4f_moments": "none"}, "notes_on_the_results": {"notes": ["The band edges are HSE06's, by our DFT code, 8.5 eV apart. Aligned by the mean electrostatic potential, HSE06's valence-band top lies 1.05 eV below r²SCAN's, and its conduction-band bottom 0.28 eV above r²SCAN's, whose gap is 7.19 eV with the supercell's settings. The 4f electrons of Tm are held in the core, so any band edge, level or trapping that they would bring is left out. Unless it is said below, a deep level stays put while those edges move, so its depth changes by that edge's shift.", "The defect's levels aren't settled, since at a charge of −3 the whole cell rearranged. Started from the same rearrangement, the perfect supercell gains nothing that matters in PBEsol, so the rearrangement is the defect's own, and reaches too far for this cell.", "The study goes on without counting those runs of the defect, so none of the numbers below is settled. That leaves no calculated state at a charge of −3, though one there may be stable. It may lie far lower, so any formation energy below may be far too high, and any charge beyond those that were calculated is a guess. As the Fermi level rises through the gap, the defect's charge goes from +1 to 0, then −1. (+1/0) lies 7.11 eV above the valence-band top and 1.41 eV below the conduction-band bottom. (0/−1) lies 8.50 eV above the valence-band top and 0.03 eV below the conduction-band bottom. A missing state could only deepen the donor level.", "At a charge of +1, it has 6 F at 2.02 Å, where Tm had 6 F at 2.14 Å. At a charge of 0, with one unpaired electron and 86% of the atoms' spin on one Zr, it has 6 F at 2.09 to 2.16 Å, where Tm had 6 F at 2.14 Å. At a charge of −1, with two unpaired electrons and 80% of the atoms' spin on one Zr, it has 6 F at 2.11 to 2.25 Å, where Tm had 6 F at 2.14 Å, and one F atom has moved 1.3 Å off its site.", "Formation energy, not settled: −2.22 eV with the Fermi level in mid-gap (−6.49 eV at the valence-band top and 0.60 eV at the conduction-band bottom), under the conditions of growth that favour the defect most, with chemical potentials, counted from the elements at 0 K, of 0.00 eV for Zr and −2.63 eV for Tm, in equilibrium with elemental Zr, solid NaF from the Materials Project, solid NaTmF₄ (structure by analogy) and solid Na₅Zr₂F₁₃ from the Materials Project. Where the energy is below zero, the defect would form until it had moved the Fermi level. These energies put the crystal 58 meV per atom above its competing phases of other formulas, so it is taken as level with them, which narrows the chemical potentials' range or fixes them.", "At a charge of 0 the defect can capture a hole from the valence-band top, which frees 7.11 eV. Its luminescence isn't settled, since its levels aren't, so these numbers are only for information. The atoms then move, by 5.3 amu^½ Å in mass-weighted distance, and give 1.99 eV to phonons, so the emission peaks at 5.13 eV. Of that relaxation, 0.64 eV is the correction for the cell's size, mostly for the ions' polarisation beyond it. The motion and its forces are only those within the cell. By the forces that set off that motion, the phonons' mean energy is 45 meV, and so the Huang–Rhys factor is 44. That makes the band 0.70 eV wide at half its height in the cold, and 0.84 eV at 300 K. The two states' parabolas cross 3.3 eV up, which is the classical barrier to capture without light. Any error in HSE06's gap passes into these energies.", "At a charge of −3 at least one starting structure didn't settle, or rearranged the whole cell, and is left out. Where Zr has a partly filled d or f shell, its levels are less sure, since r²SCAN misplaces such a shell. The spin isn't settled, since with no unpaired electrons the charge of −1 lies only about 0.01 eV higher than with two. (0/−1) lies inside r²SCAN's own conduction band, and is in the gap only if it really stays put while that edge moves to HSE06's.", "These further numbers aren't settled. A state at a charge of −3 isn't counted, since the whole cell rearranged. If it is counted, then by r²SCAN's own states, at +1, 0, −1, −2 and −3, the uncounted state at a charge of −3 misses being stable by 1.27 eV."], "on_the_method": {"known_error": "Twenty donors' levels were 0.15 eV from measured ones on average, but the seven deeper than 0.1 eV were 0.4 off and the worst 1.4; formation energies were 0.5 eV off for Schottky and Frenkel pairs, nearly all in halides, and a like calculation of neutral oxygen vacancies was 0.8 eV off."}}, "run_times": {"this_property": ["Our DFT code, r²SCAN single point (10 atoms, 4×4×4 k-mesh): 9 s on 4 vCPUs (Intel Xeon).", "Our DFT code, HSE06 single point with band energies (10 atoms, 50 k-points, bands at 1 k-point): 34 s on 16 vCPUs (Intel Xeon).", "Our DFT code, r²SCAN single point with band energies (10 atoms, 5×5×5 k-mesh, bands at 4 k-points): 14 s on 4 vCPUs (Intel Xeon).", "Our DFT code, r²SCAN DFPT Γ-point phonons, permittivity and Born charges with their ground state (10 atoms, 4×4×4 k-mesh): 2.7 min on 16 vCPUs (Intel Xeon).", "pydefect, finite-size charge corrections, 24 runs: 2 to 3 s each on 4 vCPUs (Intel Xeon), summing to 52 s.", "Its runs, timed or not, include those on the perfect crystal, and any on an element, but not those behind its hull of competing phases."]}}